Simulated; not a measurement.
{"formula": "Nb6C5", "space_group": "C2/m", "property": "electron–phonon coupling and superconductivity", "method": {"name": "Harmonic phonons and their coupling to the electrons by linear response in r²SCAN, without spin–orbit coupling, and then the isotropic Eliashberg equations, with an assumed μ* of 0.13, the conventional value (arXiv:cond-mat/9604124), which we take at the phonons' root mean square energy", "program": "dft", "known_error": "In our tests on 39 superconductors it gave 0.3 to 5.5 times the measured transition temperature, and typically 1.3 times, on 20 its λ was typically 1.5 times the value inferred from experiment, and a few metals that hardly superconduct, or don't, got transitions of up to 12 K."}, "notes": ["The mesh of phonons stands for a supercell 11 Å wide. The electrons' smearing of 0.4 eV, with which the phonons were calculated, can hide a weak charge-density wave. For the sums over the Fermi surface, the phonons and their coupling were interpolated onto a much denser mesh.", "Our own script gets the gap at 0 K, which is Δ and not 2Δ, from the isotropic transition by Mitrović's fit, the coherence length from that gap, and the penetration depth from λ and the plasma energy, as means over directions for a crystal without defects."], "caution": "The crystal's structure or ground state is in some doubt; see the notes after the results.", "structure": {"cell": {"a": 5.491, "b": 9.49, "c": 5.48, "beta": 109.68}, "sites": [["Nb", "4i", 0.2356, 0, 0.7645], ["Nb", "8j", 0.2405, 0.1766, 0.2465], ["C", "2a", 0, 0, 0], ["C", "4g", 0, 0.3331, 0], ["C", "4h", 0, 0.1647, 0.5]], "relaxed_in": "r²SCAN", "starting_structure": "a measured one from the Crystallography Open Database"}, "values": {"electron_phonon_coupling_lambda": 0.54, "lambda_by_the_element_that_moves": {"Nb": 0.36, "C": 0.17}, "three_lowest_branches_share_of_lambda_percent": 14, "most_strongly_coupled_share_of_the_zone_that_gives_half_of_lambda_percent": 45, "superconducting_temperature_K": 3.4, "superconducting_temperature_at_other_mu_star_K": {"0.10": 5.5, "0.16": 1.9}, "superconducting_temperature_anisotropic_K": 3.7, "superconducting_temperature_by_mcmillans_formula_K": 4.0, "superconducting_temperature_by_allen_and_dynes_formula_K": 4.1, "superconducting_gap_meV": 0.52, "gap_spread_percent": 46, "london_penetration_depth_nm": 66, "coherence_length_nm": 110, "sommerfeld_coefficient_with_phonon_enhancement_mJ_per_K2_per_mol_of_formula_units": 15, "states_of_both_spins_at_fermi_level_per_eV_per_atom": 0.37, "plasma_energy_eV": 3.7, "root_mean_square_fermi_speed_1e6_m_per_s": 0.42, "coupling_weighted_logarithmic_mean_phonon_energy_meV": 33, "coupling_weighted_root_mean_square_phonon_energy_meV": 46, "lambda_times_mean_square_phonon_energy_meV2": 1100, "phonon_energy_below_which_half_of_lambda_lies_meV": 28, "highest_phonon_energy_meV": 86}, "measured": ["Measured on Nb6C5 (phase not stated): superconducting temperature 8.3 K (ordered NbC0.83, annealed).", "Measured on Nb6C5 (phase not stated): superconducting temperature 8.3 K (NbC0.83 with ordered carbon vacancies)."], "ground_state": {"method": "r²SCAN", "program": "dft", "energy_above_hull_meV_per_atom": 0, "magnetic_order": "none"}, "notes_on_the_results": {"notes": ["The anisotropic transition temperature is from equations that let the gap vary over the Fermi surface, and follow the density of states away from the Fermi level. At a quarter of that temperature, the middle 90% of the states at the Fermi level have gaps of 0.42 to 0.67 meV, a spread of 46% of their mean.", "With an eighth of the points on the mesh for the Fermi surface, λ comes out 3% higher, and the transition 0.5 K higher. The full mesh's density of states is within 3% of the converged one. The phonons' own mesh wasn't refined. At q = (0, 0, 0.5), q = (0, 1, 0.5) and q = (0.5, 0.5, −0.5) in the reciprocal axes of the cell that is given, where a distortion would double the primitive cell, the phonons are merely interpolated, so an instability there could be missed.", "The remaining notes are on the crystal's structure and ground state.", "Learned potentials relaxed some other structures of this formula and put them higher, and DFT didn't calculate them, so one may still be lower."]}, "run_times": {"this_property": ["r²SCAN single point (11 atoms, 80 k-points): 9 s on 4 vCPUs (AMD EPYC).", "r²SCAN single point (11 atoms, 9×9×9 k-mesh): 12 s on 16 vCPUs (AMD EPYC).", "r²SCAN relaxation (11 atoms, 288 k-points, 3 steps): 15 s on 16 vCPUs (AMD EPYC).", "r²SCAN DFPT electron–phonon coupling with its ground state, Boltzmann resistivity and Eliashberg equations (11 atoms, 324 k-points, 12-point q-mesh, 6,144-point fine k- and q-mesh): 1.7 h on 60 vCPUs (Intel Xeon).", "Together these used 103 vCPU-hours."]}}